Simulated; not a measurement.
{"formula": "Rb2AgYbCl6", "space_group": "Fm-3m", "property": "band gap", "method": {"name": "HSE06, without phonons or spin–orbit coupling", "program": "dft", "known_error": "We have no test on such magnets, and in our tests on 44 magnetic insulators of 3d metals HSE06 missed the measured gap by 0.7 eV on average."}, "notes": ["Whether the gap is direct is judged in the zone of the magnetic cell, which is twice as large as the crystal's primitive cell and folds its bands.", "Spin–orbit coupling, which is left out, splits a partly filled f shell, and may change this gap markedly.", "The remaining notes are on the crystal's structure and ground state.", "r²SCAN binds trivalent Yb too weakly, by about 0.6 eV for each Yb atom beyond its usual error, and divalent YbCl₂ by 0.4, in our tests against measurement. It also puts Yb's filled 4f levels too high, which narrows the gap of a compound of divalent Yb or closes it.", "r²SCAN+rVV10 can choose the wrong magnetic order, or give one to a crystal that really has none."], "caution": "The crystal's structure or ground state is in some doubt; see the notes after the results.", "values": {"band_gap_eV": 2.55, "gap_type": "direct", "least_direct_gap_eV": 2.55, "band_gap_with_spin_orbit_eV": null, "sizes_of_the_largest_moments_within_atomic_spheres_μB": {"Yb": 0.98}}, "structure": {"cell": {"a": 10.454}, "sites": [["Rb", "8c", 0.25, 0.25, 0.25], ["Ag", "4a", 0, 0, 0], ["Yb", "4b", 0.5, 0.5, 0.5], ["Cl", "24e", 0.2532, 0, 0]], "relaxed_in": "r²SCAN+rVV10", "starting_structure": "a guess, made by putting other elements into another crystal's structure, and relaxing or resizing it with learned potentials"}, "ground_state": {"method": "r²SCAN+rVV10", "program": "dft", "energy_above_hull_meV_per_atom": 0, "band_gap_eV": 0.14, "band_gap_with_spin_orbit_eV": 0.14, "magnetic_order": "antiferromagnetic"}, "notes_on_the_results": {"notes": ["HSE06 with spin–orbit coupling isn't set up here for magnets. The change that the coupling makes in r²SCAN+rVV10 would leave a gap of 2.55 eV, but what it does to this partly filled shell there needn't hold in HSE06.", "The remaining notes are on the crystal's structure and ground state.", "A distortion to a lower symmetry strains the crystal by up to 0.5% and shifts atoms by up to 0.02 Å, which is averaged out in the structure that is given."]}, "run_times": {"this_property": ["HSE06 single point with band energies, 2 runs (20 atoms, 16 k-points, spin-polarised): 7.2 min (bands at 2 k-points) and 9.1 min (bands at 3 k-points) on 16 vCPUs (Intel Xeon)."]}}